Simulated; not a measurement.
{"formula": "Sc6FeCo5", "space_group": "Immm", "property": "plasma frequency and Fermi velocity", "method": {"name": "r²SCAN", "program": "The DFT code and BoltzTraP2 26.3.1", "known_error": "In our tests on 28 metals, its plasma frequencies missed the measured ones by 13% in the median and were mostly too high, most of all in the magnets Fe and FeSn, at 1.7 and 2.6 times the measured."}, "notes": ["BoltzTraP2 interpolated the bands from 466 irreducible k-points. The sums over the Fermi surface are at 300 K, without spin–orbit coupling, averaged over magnetic domains. The plasma frequency is Drude's, unscreened. All electrons are taken to have one mean free path λ, which isn't calculated. Correlations that make electrons heavier are left out.", "These are the figures of the magnetic order that is given, and can change much with that order.", "The remaining notes are on the crystal's structure and ground state.", "r²SCAN puts the magnetic metals Cr, Fe and Co too low in energy beside many of their compounds, so one that has been made can seem unstable, most of all where that element is among its competing phases.", "r²SCAN can give a metal moments that are too large, or that the real one lacks, and can choose the wrong order."], "caution": "The crystal's structure or ground state is in some doubt; see the notes after the results.", "values": {"plasma_frequency_eV": 3.1, "rms_fermi_velocity_1e5_m_per_s": 4.32, "resistivity_times_mean_free_path_1e-16_ohm_m2": 23.3, "lowest_plasma_frequency_eV": 3.02, "highest_plasma_frequency_eV": 3.22, "resistivity_times_mean_free_path_along_best_axis_1e-16_ohm_m2": 22.6, "resistivity_times_mean_free_path_along_worst_axis_1e-16_ohm_m2": 24.6}, "structure": {"cell": {"a": 4.418, "b": 6.415, "c": 13.259}, "sites": [["Sc", "4g", 0, 0.256, 0], ["Sc", "8l", 0, 0.2469, 0.3325], ["Fe", "2b", 0, 0.5, 0.5], ["Co", "2c", 0.5, 0.5, 0], ["Co", "4i", 0, 0, 0.1643], ["Co", "4j", 0.5, 0, 0.3325]], "relaxed_in": "r²SCAN", "starting_structure": "a calculated one from the Alexandria database"}, "ground_state": {"method": "r²SCAN", "program": "dft", "energy_above_hull_meV_per_atom": 48, "magnetic_order": "antiferromagnetic"}, "notes_on_the_results": {"notes": ["The plasma frequency is 3.22 eV along c, 3.06 along a and 3.02 along b, with a root mean square of 3.10. On their own k-mesh, these sums have 0.31 states per eV and atom at the Fermi level.", "The resistivity times λ is 22.6 × 10⁻¹⁶ Ω m² along b, 22.8 along c and 24.6 along a, with a harmonic mean of 23.3.", "The remaining notes are on the crystal's structure and ground state.", "In its magnetic order, a distortion strains the crystal by up to 1.2%, which is averaged out in the structure that is given."]}, "run_times": {"this_property": ["r²SCAN single point with band energies, 8 runs (24 atoms, 240 k-points, spin-polarised): from 2.1 min (bands at 160 k-points) to 3.3 min (bands at 233 k-points) on 16 vCPUs (AMD EPYC), summing to 21 min.", "BoltzTraP2, band interpolation and Boltzmann transport, 3 runs (24 atoms, 22 bands): from 5 s (72 irreducible k-points) to 6 s (466 irreducible k-points) on 4 vCPUs (AMD EPYC), summing to 17 s.", "Together these used 5.6 vCPU-hours."]}}